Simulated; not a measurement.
{"molecule": "imidazole", "what": "The cross section and rate for the ionisation of imidazole by electrons, with its polarisability, in the gas", "formula": "C3H4N2", "smiles": "c1c[nH]cn1", "about": "Each species is calculated as one molecule in vacuum, in its lowest form found. Molecules are chosen to fill series, and some have never been made.", "series": ["The ions of aromatic heterocycles, in the gas"], "method": {"structure": "The lowest form found of the neutral, a singlet, from starts that the learned potential OrbMol-v2 proposed. It was relaxed in ωB97X-D3(BJ), in PySCF.", "cross_section": "The binary-encounter-Bethe (BEB) model of Kim and Rudd (Phys. Rev. A 50, 3954), a formula with no fitted constant, on the binding and kinetic energies of Hartree–Fock orbitals from PySCF 2.15.1. Those are in def2-TZVP. The level with the largest share (100%) of the orbital that ωB97X-D3(BJ)'s ion lacks is moved to ωB97M-V's vertical ionisation energy, as is any that lies above that, and the others keep Hartree–Fock's energies, which are often too deep. The rates depend strongly on those levels, so they're rougher than the peak. It's the total over all the ions that a collision gives, but leaves out excitation followed by autoionisation. Orbitals of like energies are listed together.", "on_G₀W₀'s_levels": "The same sum, on ωB97X-D3(BJ)'s orbitals in that basis, with their binding energies from PySCF's G₀W₀ (density-fitted, by analytic continuation), and with no level moved. Each estimates a band of the photoelectron spectrum, without spin–orbit coupling, though beyond about 20 eV a real band often breaks up into satellites. Levels that DFT puts deeper than 40 eV only keep DFT's energies, and are marked so. A level's make-up is Löwdin's, in the free atoms' orbitals.", "dipole_and_polarisability": "ωB97M-V without its VV10 term, in PySCF, with all electrons in x2c-TZVPPall and diffuse functions. The polarisability is the electronic part alone, from the dipole in small static fields."}, "checks_against_measurements": ["On 13 measured peak cross sections of main-group molecules (etchants, CO2 and halides of Si, Ga, Ge and Sn), BEB on Hartree–Fock's levels is off by a mean of 1.54 Å² (20.6%), and it misses the limits that were set beforehand (20% in values, 50% in their differences, and 85% of those with the right sign). Its mean signed error is -9.8%, and its largest is 3.71 Å². Its differences between related molecules are 38% off, and 10 of the 11 that are clearly not zero have the right sign. On those 13, BEB on G₀W₀'s levels is off by 22.7%, and misses the limits too. On 7 more (alcohols, oxides of nitrogen and C2H2), which are too few to judge, the two are off by 12.5% and 20.6%, or 16.1% and 19.5% with a rough value for SiMe4.", "The rates, and the cross sections away from the peak, aren't checked.", "On 240 measured photoelectron bands up to 20 eV, of 50 small closed-shell molecules with no metal (matched in order), G₀W₀ is off by a mean of 0.24 eV (1.6%) and at most 1.0 eV, which passes the limit of 3% that was set beforehand. On 58 measured first bands of closed shells, many with heavy atoms, G₀W₀ is off by a mean of 0.15 eV (1.3%) and at most 0.5 eV, which passes the limit of 3% that was set beforehand. Radicals' aren't checked.", "On 16 measured polarisabilities (of hydrides, halides, three metallocenes and OsO4), ωB97M-V is off by a mean of 0.31 Å³ (3.6%), which passes the limit of 6% that was set beforehand, as do its trends. Its mean signed error is -2.2%, and its largest is 0.93 Å³. Its differences between related molecules are 11% off, and 23 of the 23 that are clearly not zero have the right sign."], "vertical_ionisation_energy_eV": {"ωB97M-V": 8.97, "PBE0-D3(BJ)": 8.95, "r²SCAN-D4": 8.9, "B2GP-PLYP-D3(BJ)": 9.03, "CCSD(T)": 9.09}, "Hartree–Fock_orbitals_[binding_eV,kinetic_eV,electrons]": [[8.8, 31.5, 2, "moved to the ionisation energy"], [10.9, 41.1, 2], [11.9, 50.9, 2], [15.5, 38.9, 2], [16.3, 32.4, 2], [16.5, 40.1, 4], [20.6, 32.6, 2], [21.7, 42.8, 2], [22.5, 44.4, 2], [27.4, 45.5, 2], [31.7, 55.5, 2], [36.5, 48.3, 2], [306.5, 435.9, 6], [424.0, 601.9, 4]], "BEB_cross_section_Å²": {"10 eV": 0.18, "12 eV": 0.647, "15 eV": 1.58, "20 eV": 3.35, "30 eV": 6.31, "50 eV": 9.03, "70 eV": 9.75, "100 eV": 9.64, "200 eV": 7.82, "500 eV": 4.67, "1000 eV": 2.85}, "its_peak": {"eV": 80, "Å²": 9.8}, "BEB_rate_coefficient_for_Maxwellian_electrons_m³_per_s": {"kT = 2 eV": {"value": 3.2e-16, "with_the_methods'_highest_and_lowest_ionisation_energies": [3e-16, 3.3e-16]}, "kT = 3 eV": {"value": 2.2e-15, "with_the_methods'_highest_and_lowest_ionisation_energies": [2.2e-15, 2.3e-15]}, "kT = 5 eV": {"value": 1.3e-14, "with_the_methods'_highest_and_lowest_ionisation_energies": [1.3e-14, 1.3e-14]}, "kT = 10 eV": {"value": 6.5e-14, "with_the_methods'_highest_and_lowest_ionisation_energies": [6.5e-14, 6.6e-14]}}, "on_G₀W₀'s_levels": {"G₀W₀_levels_[binding_eV,kinetic_eV,electrons,make-up]": [[9.0, 33.6, 2, "92% C 2p"], [10.4, 52.0, 2, "74% N 2p"], [10.5, 43.4, 2, "80% N 2p"], [14.4, 39.8, 2, "51% C 2p, 25% H 1s"], [14.8, 33.1, 2, "51% N 2p, 45% C 2p"], [15.3, 40.7, 4, "50% C 2p, 24% N 2p"], [18.9, 33.5, 2, "36% C 2p, 27% H 1s"], [19.6, 44.2, 2, "34% C 2p, 30% N 2p"], [20.3, 45.3, 2, "44% N 2p"], [23.9, 46.4, 2, "52% C 2s, 25% N 2p"], [27.2, 56.3, 2, "51% N 2s, 27% C 2p"], [31.1, 49.1, 2, "41% N 2s, 28% C 2s"], [280.3, 435.4, 6, "99% C 1s", "DFT's"], [392.7, 601.3, 4, "100% N 1s", "DFT's"]], "BEB_cross_section_Å²": {"10 eV": 0.166, "12 eV": 0.798, "15 eV": 1.83, "20 eV": 3.98, "30 eV": 7.35, "50 eV": 10.3, "70 eV": 11.0, "100 eV": 10.8, "200 eV": 8.68, "500 eV": 5.15, "1000 eV": 3.13}, "its_peak": {"eV": 77, "Å²": 11.0}, "BEB_rate_coefficient_for_Maxwellian_electrons_m³_per_s": {"kT = 2 eV": 3.7e-16, "kT = 3 eV": 2.6e-15, "kT = 5 eV": 1.5e-14, "kT = 10 eV": 7.6e-14}, "agreement": "Its first level, at 9.00 eV, is within 1% of ωB97M-V's vertical ionisation energy. Its peak is 12% above that on Hartree–Fock's levels, and its rate at kT = 3 eV is 18% above theirs."}, "in_ωB97M-V": {"dipole_moment_D": 3.77, "mean_polarisability_Å³": 7.21}, "atoms_in_ωB97X-D3(BJ)_Å": "C 0.000 0.000 0.000; C -1.017 0.909 -0.033; N -2.170 0.159 -0.094; C -1.799 -1.150 -0.096; N -0.499 -1.283 -0.040; H 1.061 0.191 0.050; H -1.032 1.987 -0.018; H -3.110 0.512 -0.131; H -2.518 -1.956 -0.140", "run_times": ["ωB97X-D3(BJ) relaxations of a neutral species, with its vibrations, and its single points in four functionals and with spin–orbit coupling, and its ions at that structure, its Hartree–Fock orbitals and its dipole in small fields, in PySCF (9 atoms): 426 s on 4 vCPUs (AMD EPYC).", "ωB97X-D3(BJ) single points of a neutral and its cation, with the neutral's Hartree–Fock orbitals and G0W0 levels, in PySCF (9 atoms): 20 s on 4 vCPUs (AMD EPYC)."]}